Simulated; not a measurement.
{"formula": "CuInO2", "space_group": "R-3m", "property": "the optical frequencies, with the atoms that move in each", "method": {"name": "lattice dynamics at Γ, starting from the crystal as relaxed in LAK", "program": "VASP 6.6.1", "run_in": "LAK", "as_run": ["VASP calculated the vibrations at Γ from displacements in LAK, for the relaxed crystal."], "in_general": "The harmonic frequencies at the zone centre of the primitive cell are calculated in the ground state's own method and magnetic order, for a metal or an insulator. They leave out the longitudinal shift, anharmonicity and the rest of the zone, so they can't show that a crystal is stable. Against 15 or more crystals' measurements, r²SCAN's and HSE06's highest frequency was typically 2 or 3% off, more if soft. Our DFT code gives the force constants, or VASP the forces on displaced atoms, from which our own scripts take them. The scripts impose the crystal's symmetry and the acoustic sum rule, and find the modes."}, "notes": ["VASP calculated the vibrations at Γ from displacements in LAK, for the relaxed crystal."], "values": {"lowest_optical_vibration_at_Γ_in_cm⁻¹": 127, "highest_vibration_at_Γ_without_the_longitudinal_shift_in_cm⁻¹": 651}, "structure": {"cell": {"a": 3.354, "c": 17.48}, "sites": [["Cu", "3a", 0, 0, 0], ["In", "3b", 0, 0, 0.5], ["O", "6c", 0, 0, 0.1062]], "relaxed_in": "LAK", "starting_structure": "a measured one from the Crystallography Open Database"}, "notes_on_the_results": {"notes": ["Optical vibrations at Γ in cm⁻¹, each with the element that has the largest share of its kinetic energy: 127 (×2, 68% Cu), 269 (49% Cu), 341 (×2, 100% O), 369 (×2, 84% O), 583 (77% O), 651 (100% O). In a polar crystal these are the transverse frequencies.", "Each element's frequency in cm⁻¹, if one of its atoms moved in every primitive cell, all in step, with the other atoms held, as a root mean square over sites and directions: Cu 211, In 170 and O 439. That leaves out the forces between an atom and its own copies, the nearest 3.4 Å away, so an atom that moved alone could be far faster. The root mean square of all the frequencies at Γ, with the three acoustic ones as zero, is 338 cm⁻¹."]}, "run_times": {"this_calculation": ["VASP, LAK forces in one displaced cell for Γ phonons, 6 runs (4 atoms, 400 k-points): 58 s to 1.7 min each on 16 vCPUs, summing to 7.2 min."]}}